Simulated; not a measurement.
{"material": "amorphous Ge₃₅Te₃₅Se₃₀", "family": "infrared chalcogenide glasses", "design": {"base": "Ge", "second": "Te", "second_percent": 35, "third": "Se", "third_percent": 30, "fourth": null, "fourth_percent": 0}, "nominal_atomic_percent": {"Ge": 35.0, "Se": 30.0, "Te": 35.0}, "method": "One cell of this glass, which learned potentials quenched from the melt and DFT then relaxed. One cell's values scatter about the glass's. The melts were cooled under a load, which was chosen to bring six trial glasses near their measured densities. So fast a quench leaves more disorder than a real glass has, and the composition may really crystallise or unmix. VASP then calculated the cells in r²SCAN+rVV10 at one k-point, without spin. A learned potential proposes how the ions follow a strain or a field, and directions in which it slides are pinned. That can leave one cell's modulus a fifth too high. The moduli are Voigt's averages, an upper bound. Neighbours are counted within 0.4 Å of the sum of their covalent radii but not across four-membered rings, and their means are over the atoms. The mean bond length averages each kind of bond's median. The formation energy is from the elements' crystals and molecules, with no correction. The electrons' responses are plain r²SCAN's. The spectrum is of independent electrons on a finer mesh, with the empty bands raised by HSE06's shift. Tauc's line is fitted where α is 100,000 to 400,000 per cm. The index is at 1550 nm, from that spectrum alone. The index leaves out the defects' absorption, below the Tauc gap or under 0.25 eV in r²SCAN. A nearly gapless cell's index can be a fifth from the others'.", "check_against_measurements": {"summary": "Against measurements on chalcogenide films and glasses, this method's mean error, and its root-mean-square error in a change, were: density 3% low and 4% (32 cases, and 1 with no value); Young's modulus 14% low and 20% (32 cases); index 7% high and 11% (18 cases); dielectric constant κ 4% high and 24% (8 cases, and 2 with no value); Tauc gap 22% low and 29% (27 cases). Over amorphous materials of all sorts, they were 1% high and 2% for 50 bond lengths, and 1% high and 13% for 53 coordination numbers. Between like materials the Tauc gap did no better than predicting no change. There were too few cases to judge dielectric constant κ. No formation energy or thermal conductivity was compared.", "properties": {"density": {"bar": "met", "least_change_taken_as_resolved": "10%"}, "Young's modulus": {"bar": "missed, with an error in a change of 20%, against a bar of 13% and 44% for predicting no change", "least_change_taken_as_resolved": "22%"}, "refractive index": {"bar": "missed, with an error in a change of 11%, against a bar of 3.5% and 22% for predicting no change", "least_change_taken_as_resolved": "13%"}, "mean bond length": {"bar": "missed, with an error in a change of 2.7% among films, against a bar of 2% and 22% for predicting no change", "least_change_taken_as_resolved": "4%"}, "mean coordination number": {"bar": "missed, with an error in a change of 13% (15% among films), against a bar of 10% and 69% for predicting no change", "least_change_taken_as_resolved": "17%"}}, "failed": {"Tauc gap, between like materials": "an error in a change of 29%, against a bar of 9% and 24% for predicting no change"}}, "atoms_in_the_cell": {"Ge": 35, "Se": 30, "Te": 35}, "density_g_per_cm3": 4.993, "youngs_modulus_gpa": 21.085, "mean_coordination": 2.72, "mean_bond_length_angstrom": 2.564, "formation_energy_ev_per_atom": -0.056, "static_dielectric_constant": 18.719, "refractive_index": 3.558, "tauc_gap_ev": 0.867, "bulk_modulus_gpa": 17.336, "shear_modulus_gpa": 8.127, "electronic_dielectric_constant": 10.848, "hse06_gap_between_levels_at_gamma_ev": 1.096, "failures": [], "structure_from_the_learned_potential": {"cubic_cell_side_angstrom": 14.576, "positions_angstrom": {"Ge": [[3.172, 6.493, 3.7], [4.219, 3.257, 1.19], [11.442, 3.783, 11.992], [3.226, 2.091, 12.069], [8.447, 9.458, 3.153], [10.033, 8.166, 12.808], [11.465, 14.548, 7.842], [11.655, 11.354, 11.126], [0.125, 8.029, 7.994], [5.734, 12.306, 8.845], [6.436, 6.003, 1.209], [14.345, 11.852, 8.17], [8.332, 13.075, 2.233], [9.001, 5.535, 9.955], [9.439, 6.498, 4.518], [8.509, 13.884, 7.038], [4.888, 0.436, 6.63], [0.179, 3.509, 7.737], [10.805, 1.318, 1.822], [4.478, 13.159, 12.216], [9.91, 11.557, 14.176], [2.151, 1.18, 5.295], [11.598, 5.515, 10.142], [3.321, 10.436, 10.528], [5.895, 5.801, 12.508], [0.007, 1.162, 1.906], [13.695, 8.937, 12.428], [3.253, 14.409, 1.023], [11.769, 4.764, 14.257], [12.417, 6.072, 6.019], [3.968, 4.595, 9.756], [11.029, 0.023, 12.424], [1.234, 8.09, 1.589], [12.721, 4.176, 2.993], [6.456, 6.94, 8.096]], "Se": [[6.295, 10.115, 2.51], [8.86, 6.117, 12.396], [5.307, 0.069, 8.928], [12.369, 7.706, 7.783], [1.706, 2.418, 3.311], [8.569, 7.666, 8.832], [5.277, 7.443, 14.393], [3.761, 2.541, 6.42], [7.008, 0.499, 5.532], [11.789, 7.139, 3.991], [3.236, 8.709, 2.789], [11.96, 11.983, 8.773], [10.438, 13.445, 5.818], [7.744, 11.743, 7.727], [9.724, 12.694, 11.638], [13.774, 3.946, 0.634], [8.68, 8.753, 5.436], [14.425, 4.882, 5.698], [6.026, 11.665, 11.174], [7.901, 12.979, 14.524], [14.109, 11.061, 5.955], [2.341, 12.725, 11.263], [8.723, 0.772, 2.793], [3.397, 13.71, 5.304], [8.426, 9.595, 13.679], [13.3, 11.546, 12.755], [11.066, 9.035, 10.799], [5.015, 1.035, 1.986], [2.489, 2.077, 9.862], [9.28, 0.648, 8.79]], "Te": [[6.425, 12.332, 3.84], [10.264, 11.264, 2.656], [10.172, 3.92, 1.62], [1.317, 11.227, 0.68], [13.92, 9.785, 2.199], [4.27, 12.188, 0.061], [13.088, 0.123, 10.859], [1.263, 9.007, 5.886], [1.25, 14.036, 8.783], [3.267, 6.661, 6.295], [3.253, 4.69, 12.404], [6.708, 3.735, 14.537], [1.177, 5.584, 2.326], [10.464, 4.447, 6.545], [12.033, 7.453, 14.463], [11.986, 14.179, 0.268], [1.079, 5.909, 9.233], [5.268, 4.887, 3.301], [1.713, 8.641, 13.619], [5.558, 0.954, 12.399], [1.389, 13.4, 2.638], [14.006, 6.118, 11.431], [5.855, 8.004, 5.792], [3.836, 10.88, 7.93], [12.542, 1.38, 3.765], [1.641, 1.011, 13.883], [0.463, 9.862, 9.848], [6.58, 4.424, 7.383], [4.774, 7.327, 10.02], [8.814, 7.149, 1.87], [6.632, 3.66, 10.007], [13.825, 2.625, 11.717], [12.154, 3.383, 8.569], [14.453, 0.696, 6.564], [9.488, 2.085, 12.398]]}}, "structure_relaxed_by_dft": {"cubic_cell_side_angstrom": 14.61, "positions_angstrom": {"Ge": [[3.189, 6.655, 3.65], [4.224, 3.246, 1.126], [11.432, 3.833, 12.048], [3.262, 2.072, 12.194], [8.478, 9.478, 3.1], [10.041, 8.204, 12.851], [11.456, 14.6, 7.769], [11.641, 11.423, 11.24], [0.141, 8.086, 8.017], [5.739, 12.192, 8.926], [6.421, 6.046, 1.006], [14.22, 11.831, 8.17], [8.364, 13.13, 2.296], [9.16, 5.715, 9.732], [9.407, 6.48, 4.537], [8.487, 13.834, 7.097], [4.917, 0.36, 6.768], [0.395, 3.678, 7.81], [10.847, 1.278, 1.845], [4.473, 13.157, 12.235], [9.923, 11.589, 14.262], [2.22, 1.203, 5.374], [11.675, 5.555, 10.183], [3.236, 10.388, 10.57], [5.966, 5.747, 12.248], [0.076, 1.211, 2.008], [13.677, 9.057, 12.566], [3.282, 14.421, 1.062], [11.778, 4.783, 14.32], [12.497, 6.068, 6.031], [3.78, 4.184, 9.631], [11.026, 0.049, 12.45], [1.194, 8.233, 1.605], [12.675, 4.113, 2.967], [6.614, 6.997, 8.114]], "Se": [[6.371, 10.198, 2.383], [8.916, 6.203, 12.258], [5.39, 14.543, 9.051], [12.409, 7.676, 7.82], [1.771, 2.467, 3.428], [8.732, 7.889, 8.698], [5.349, 7.459, 14.137], [3.866, 2.508, 6.524], [6.995, 0.398, 5.6], [11.81, 7.027, 3.968], [3.23, 8.873, 2.744], [11.876, 12.036, 8.881], [10.407, 13.407, 5.842], [7.778, 11.678, 7.827], [9.688, 12.744, 11.724], [13.754, 3.88, 0.637], [8.751, 8.814, 5.373], [14.572, 4.954, 5.75], [5.991, 11.572, 11.269], [7.942, 13.064, 0.001], [13.929, 11.008, 5.987], [2.332, 12.721, 11.305], [8.793, 0.771, 2.916], [3.374, 13.708, 5.465], [8.443, 9.612, 13.784], [13.292, 11.649, 12.884], [11.077, 9.121, 10.864], [5.047, 1.04, 1.975], [2.451, 1.97, 10.003], [9.314, 0.636, 8.789]], "Te": [[6.423, 12.326, 3.84], [10.299, 11.32, 2.701], [10.158, 3.875, 1.617], [1.298, 11.37, 0.657], [13.889, 9.916, 2.158], [4.262, 12.176, 0.055], [13.016, 0.142, 10.783], [1.253, 9.106, 5.902], [1.112, 13.961, 8.705], [3.297, 6.781, 6.274], [3.313, 4.671, 12.353], [6.719, 3.671, 14.577], [1.157, 5.732, 2.36], [10.63, 4.369, 6.646], [12.077, 7.475, 14.488], [12.028, 14.207, 0.251], [1.213, 6.084, 9.382], [5.25, 5.036, 3.156], [1.673, 8.71, 13.668], [5.593, 0.946, 12.497], [1.407, 13.431, 2.708], [13.966, 6.221, 11.45], [5.895, 8.05, 5.799], [3.79, 10.86, 7.963], [12.581, 1.3, 3.801], [1.661, 0.999, 13.953], [0.375, 9.941, 9.894], [6.767, 4.489, 7.422], [4.972, 7.374, 10.078], [8.824, 7.144, 1.858], [6.346, 3.286, 9.875], [13.806, 2.604, 11.684], [12.383, 3.436, 8.688], [14.529, 0.78, 6.569], [9.496, 2.124, 12.338]]}}, "run_times": ["melt and quench on a learned NEP in LAMMPS, and an anneal on PET-MAD-S 1.6, 6 runs (100 atoms): 1,183 to 1,286 s each on 4 vCPUs (AMD EPYC).", "r²SCAN+rVV10 relaxation in VASP, 6 runs (100 atoms): 531 to 2,215 s each on 16 vCPUs (AMD EPYC, Intel Xeon).", "r²SCAN response to a field in VASP, 4 runs (100 atoms): 1,477 to 8,936 s each on 16 vCPUs (AMD EPYC, Intel Xeon).", "r²SCAN+rVV10 elastic constants in VASP, with no result: 1,610 s on 16 vCPUs (Intel Xeon).", "HSE06 levels in VASP, 4 runs (100 atoms): 222 to 310 s each on 16 vCPUs (AMD EPYC, Intel Xeon).", "r²SCAN optical spectrum in VASP, 4 runs (100 atoms): 619 to 725 s each on 16 vCPUs (AMD EPYC, Intel Xeon).", "r²SCAN+rVV10 force constants in VASP, 3 runs (100 atoms): 318 to 828 s each on 16 vCPUs (AMD EPYC).", "r²SCAN+rVV10 elastic constants in VASP, 5 runs (100 atoms): 626 to 1,199 s each on 16 vCPUs (AMD EPYC, Intel Xeon)."]}